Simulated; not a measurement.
{"formula": "K6AlP3", "space_group": "P2_1/m", "property": "refractive index and optical absorption", "method": {"name": "r²SCAN+rVV10 by independent particles, moved to HSE06's gap, without excitons, local fields, phonons or spin–orbit coupling", "program": "dft", "known_error": "In our tests on 54 crystals with direct gaps over 1.2 eV, it missed the refractive index measured below the gap by 3% on average, while Abbe numbers were about a quarter too high, and absorption near the edge was often only half the measured."}, "notes": ["The onsets share the error of HSE06's gap. In our tests on 150 semiconductors to which it gave 1 to 4 eV, HSE06 missed the measured gap by 0.3 eV on average, and was up to about 1 eV too narrow in ionic ones."], "caution": "Some of these results are doubtful; see the notes after them.", "values": {"refractive_index_at_long_wavelengths": 2.36, "electronic_permittivity": 5.57, "refractive_index_at_589_nm": 2.82, "refractive_index_at_589_nm_by_polarisation": {"along b": 2.48, "at 4° from c": 2.86, "nearly perpendicular to the bc plane": 3.09}, "birefringence_at_long_wavelengths": 0.262, "birefringence_at_589_nm": 0.609, "abbe_number": null, "onset_of_direct_absorption_at_1_per_μm_eV": 1.82, "onset_above_band_gap_eV": 0.52, "onset_of_direct_absorption_at_10_per_μm_eV": 2.34, "direct_absorption_at_589_nm_per_μm": 3.6, "efficiency_of_an_ideal_solar_cell_0.5_μm_thick_by_direct_absorption_percent": 18.7}, "structure": {"cell": {"a": 9.462, "b": 5.591, "c": 10.968, "beta": 100.67}, "sites": [["K", "2e", 0.0351, 0.25, 0.0716], ["K", "2e", 0.0555, 0.25, 0.4621], ["K", "2e", 0.3655, 0.25, 0.9811], ["K", "2e", 0.3888, 0.25, 0.3293], ["K", "2e", 0.4059, 0.25, 0.6326], ["K", "2e", 0.7586, 0.25, 0.221], ["Al", "2e", 0.8233, 0.25, 0.7209], ["P", "2e", 0.0707, 0.25, 0.7736], ["P", "2e", 0.6779, 0.25, 0.8744], ["P", "2e", 0.7126, 0.25, 0.5138]], "relaxed_in": "r²SCAN+rVV10", "starting_structure": "a guess, made by putting other elements into another crystal's structure, and relaxing or resizing it with learned potentials"}, "ground_state": {"method": "r²SCAN+rVV10", "program": "dft", "energy_above_hull_meV_per_atom": 0, "magnetic_order": "none"}, "notes_on_the_results": {"notes": ["Every transition is moved up by 0.32 eV, which makes the least direct gap 1.41 eV, as in HSE06. The band gap in HSE06 is 1.31 eV, and without phonons nothing is absorbed between the two.", "The transition across r²SCAN+rVV10's least direct gap, at Γ, is forbidden or nearly so: its Kane energy 2|p|²/m is under 0.01 eV. The first transition at that point whose mean Kane energy is 1 eV or more lies 0.39 eV higher.", "Direct absorption that is under 1 per μm, but can still matter in a thick piece, begins at the least direct gap of 1.41 eV.", "Some polarisation reaches 1 per μm at 1.67 eV, and at 2.25 eV all of them do, a spread of 0.58 eV. The first polarisation lies at 22° from a and the last along b, 90° apart.", "Up to 8 eV, the mean ε₂, smoothed by 0.1 eV, has peaks of 5.4 at 3.2 eV and 8.3 at 4.6 eV.", "Light of 589 nm lies above the direct gap, so the index there is the real part of a complex one, which we haven't tested and which can change fast with the wavelength. The mean index rises by 0.1349 from 656 to 486 nm, for an Abbe number of 13.5, which doesn't count, since the crystal absorbs at or near those wavelengths.", "Sunlight (AM1.5G) offers 35.6 mA/cm² above the band gap of 1.31 eV, of which a film 500 nm thick on a mirror, with no reflection at its front, absorbs 20.3 by direct transitions. With only the radiative loss of a perfect absorber with that gap, a film's efficiency would be 18.7%.", "The remaining notes are on the crystal's structure and ground state.", "At its size, the gap in r²SCAN+rVV10 is typically 20 to 40% too narrow, by our tests, and can be under half the real one."]}, "run_times": {"this_property": ["HSE06 single point with band energies (20 atoms, 45 k-points, bands at 7 k-points): 33 s on 32 vCPUs (Intel Xeon).", "r²SCAN+rVV10 single point with independent-particle optics (20 atoms, 32 k-points, 16-point k-mesh for the optics, 173 bands, k·p interpolation between the k-points): 23 s on 16 vCPUs (AMD EPYC).", "r²SCAN+rVV10 single point with independent-particle optics (20 atoms, 32 k-points, 1 k-point for the optics, 32 empty bands): 12 s on 16 vCPUs (AMD EPYC).", "Together these used 27 vCPU-minutes."]}}